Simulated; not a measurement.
{"material": "monolayer WS₂ on Pt(111)", "family": "contacts to monolayer semiconductors", "design": {"channel": "WS2", "contact": "Pt", "face": null}, "system": "monolayer WS₂ on Pt(111)", "channel": "WS₂", "contact": "Pt", "contact_structure": "fcc", "contact_face": "(111)", "method": "One unstrained sheet on a slab of the contact, relaxed in r²SCAN+rVV10 by our DFT code, with 0.1 eV of Gaussian smearing, from a structure that the learned potential PET-MAD had chosen and relaxed. The free sheet's HSE06 band edges, with spin–orbit shifts from r²SCAN in VASP, are placed by the electrostatic potential at the sheet's innermost atoms. The values are the cells' weighted mean.", "check_against_measurements": {"summary": "Against published spectra of 18 monolayers on clean conductors (such as those of Bruix et al.), hole barriers were 0.20 eV off (root mean square, and 0.64 at worst), and the change from one channel to another 0.13 eV off, while three monolayer transistors' electron barriers (Xing et al. and Liu et al.) were 0.16 to 0.63 eV under the calculated ones. The change from one contact to another is much less sure: in those spectra it was 0.23 eV off, no better than predicting no change (0.20), and in devices, mostly of thicker flakes that were calculated as one sheet, it was 0.34 eV off against 0.42, a gain that rests on one laboratory's series, with only 5 of 14 large calculated changes measured at half their size or more. One more measured contact gave no result, as its relaxation didn't settle. A later comparison, with one spectrum each of MoSSe, WSSe, PtTe₂, phosphorene, arsenene and PbI₂ (such as that of Sakano et al.), was worse: their hole barriers were 0.38 eV off (0.73 for phosphorene), and a change of channel 0.41 eV, against 0.73 for predicting none. Beyond those, only the dichalcogenides of Mo and W, PtSe₂, InSe and GaSe were compared. The other properties, the metallic compounds and most of the other contacts weren't.", "properties": {"electron barrier": {"bar": "missed, with an error of 0.23 eV in a change of contact in spectra, against 0.20 for predicting no change, though it met the bar in devices and, over all the spectra, for a change of channel", "least_change_taken_as_resolved": "0.45 eV"}, "hole barrier": {"bar": "missed, with an error of 0.23 eV in a change of contact in spectra, against 0.20 for predicting no change, though it met the bar in devices and, over all the spectra, for a change of channel", "least_change_taken_as_resolved": "0.45 eV"}}, "failed": {"a barrier's change between two contacts, against spectra": "an error in a change of 0.23 eV, against a bar of 0.40 and 0.20 for predicting no change, though it beat that against devices"}}, "limits": "This is an ideal, clean and static contact to an undoped sheet, unlike a metal that is evaporated straight onto one. The free sheet's edges are moved rigidly, which leaves out the contact's screening of the gap and the mixing of their states. Barriers read from transistors can be far lower. Only pure Fe, Co and Ni have spin, and no charge density wave is looked for, though a contact's free top layer can relax into one. The sheet can shift one thin slab's work function by up to about 0.3 eV.", "caution": "Some of these results are doubtful; see the notes after them.", "definitions": "The electron barrier is the sheet's conduction edge less the Fermi level, and the hole barrier the Fermi level less its valence edge. The spacing is between the two facing planes of atoms. The work of separation parts the two without letting either relax.", "free_sheet": {"structure": "2H", "lattice_A": [3.17, 3.17], "ionisation_energy_eV": 5.89, "electron_affinity_eV": 3.823}, "values": {"electron_barrier_eV": 1.063, "hole_barrier_eV": 1.003, "work_function_of_slab_underside_eV": 5.854, "vacuum_level_change_on_adding_sheet_eV": -0.961, "rigid_work_of_separation_J_per_m2": 0.923, "spacing_between_outer_planes_A": 2.47}, "cells": [{"contact_thickness": "4 planes", "contact_strains": [-0.011, -0.011], "area_A2": 26.1, "weight": 0.5, "values": {"electron_barrier_eV": 1.049, "hole_barrier_eV": 1.017, "work_function_of_slab_underside_eV": 5.85, "vacuum_level_change_on_adding_sheet_eV": -0.976, "rigid_work_of_separation_J_per_m2": 0.888, "spacing_between_outer_planes_A": 2.496}, "largest_force_eV_per_A": 0.009, "structure_from_learned_potential": {"cell_A": [[0.0, 5.49, 0.0], [-4.754, -2.745, 0.0], [0.0, 0.0, 26.542]], "symbols": ["W", "S", "S", "W", "S", "S", "W", "S", "S", "Pt", "Pt", "Pt", "Pt", "Pt", "Pt", "Pt", "Pt", "Pt", "Pt", "Pt", "Pt", "Pt", "Pt", "Pt", "Pt"], "positions_A": [[-3.224, -0.0, 17.983], [-3.235, 1.836, 19.542], [-3.183, 1.806, 16.406], [-0.055, -0.0, 17.955], [-0.054, 1.817, 19.542], [-0.053, 1.878, 16.407], [-1.639, 2.744, 17.983], [-1.628, 4.581, 19.542], [-1.682, 4.549, 16.407], [-0.011, 2.696, 14.045], [-2.421, 1.387, 14.037], [-0.004, -0.005, 13.889], [-2.347, -1.354, 14.051], [-3.962, 1.372, 11.662], [-1.585, 2.745, 11.662], [-3.962, -1.372, 11.662], [-1.585, 0.0, 11.662], [-3.17, 2.745, 9.349], [-0.792, 4.117, 9.349], [-3.17, 0.0, 9.349], [-0.792, 1.372, 9.349], [-2.377, -1.372, 7.0], [0.0, 0.0, 7.0], [-2.377, 1.372, 7.0], [0.0, 2.745, 7.0]]}, "structure_after_dft": {"cell_A": [[0.0, 5.49, 0.0], [-4.754, -2.745, 0.0], [0.0, 0.0, 26.542]], "symbols": ["W", "S", "S", "W", "S", "S", "W", "S", "S", "Pt", "Pt", "Pt", "Pt", "Pt", "Pt", "Pt", "Pt", "Pt", "Pt", "Pt", "Pt", "Pt", "Pt", "Pt", "Pt"], "positions_A": [[-3.219, 0.0, 18.028], [-3.229, 1.837, 19.582], [-3.178, 1.806, 16.446], [-0.05, 0.0, 17.999], [-0.05, 1.818, 19.581], [-0.046, 1.879, 16.444], [-1.634, 2.745, 18.026], [-1.623, 4.58, 19.581], [-1.678, 4.55, 16.442], [-0.003, 2.708, 13.979], [-2.405, 1.389, 13.971], [0.004, -0.001, 13.852], [-2.343, -1.355, 13.987], [-3.962, 1.372, 11.616], [-1.585, 2.745, 11.616], [-3.962, -1.372, 11.616], [-1.585, 0.0, 11.616], [-3.17, 2.745, 9.333], [-0.792, 4.117, 9.333], [-3.17, 0.0, 9.333], [-0.792, 1.372, 9.333], [-2.377, -1.372, 7.023], [0.0, 0.0, 7.023], [-2.377, 1.372, 7.023], [0.0, 2.745, 7.023]]}}, {"contact_thickness": "5 planes", "contact_strains": [-0.011, -0.011], "area_A2": 26.1, "weight": 0.5, "values": {"electron_barrier_eV": 1.077, "hole_barrier_eV": 0.99, "work_function_of_slab_underside_eV": 5.857, "vacuum_level_change_on_adding_sheet_eV": -0.946, "rigid_work_of_separation_J_per_m2": 0.958, "spacing_between_outer_planes_A": 2.444}, "largest_force_eV_per_A": 0.022, "structure_from_learned_potential": {"cell_A": [[0.0, 5.49, 0.0], [-4.754, -2.745, 0.0], [0.0, 0.0, 28.874]], "symbols": ["W", "S", "S", "W", "S", "S", "W", "S", "S", "Pt", "Pt", "Pt", "Pt", "Pt", "Pt", "Pt", "Pt", "Pt", "Pt", "Pt", "Pt", "Pt", "Pt", "Pt", "Pt", "Pt", "Pt", "Pt", "Pt"], "positions_A": [[-4.798, 2.75, 20.287], [-4.797, 4.568, 21.874], [-4.796, 4.628, 18.739], [-1.628, 2.75, 20.315], [-1.616, 4.587, 21.874], [-1.67, 4.554, 18.739], [-3.212, 5.495, 20.316], [-3.223, 7.332, 21.874], [-3.171, 7.301, 18.739], [-0.01, 2.697, 16.38], [-2.421, 1.389, 16.371], [-0.004, -0.005, 16.221], [-2.347, -1.353, 16.381], [-3.962, 1.372, 13.989], [-1.585, 2.745, 13.989], [-3.962, -1.372, 13.989], [-1.585, 0.0, 13.989], [-3.17, 2.745, 11.671], [-0.792, 4.117, 11.671], [-3.17, 0.0, 11.671], [-0.792, 1.372, 11.671], [-2.377, -1.372, 9.354], [0.0, 0.0, 9.354], [-2.377, 1.372, 9.354], [0.0, 2.745, 9.354], [-1.585, 0.0, 7.0], [-3.962, -1.372, 7.0], [-1.585, 2.745, 7.0], [-3.962, 1.372, 7.0]]}, "structure_after_dft": {"cell_A": [[0.0, 5.49, 0.0], [-4.754, -2.745, 0.0], [0.0, 0.0, 28.874]], "symbols": ["W", "S", "S", "W", "S", "S", "W", "S", "S", "Pt", "Pt", "Pt", "Pt", "Pt", "Pt", "Pt", "Pt", "Pt", "Pt", "Pt", "Pt", "Pt", "Pt", "Pt", "Pt", "Pt", "Pt", "Pt", "Pt"], "positions_A": [[-4.791, 2.752, 20.294], [-4.792, 4.571, 21.874], [-4.788, 4.633, 18.733], [-1.622, 2.752, 20.316], [-1.612, 4.587, 21.873], [-1.666, 4.557, 18.732], [-3.206, 5.497, 20.32], [-3.216, 7.333, 21.874], [-3.164, 7.301, 18.734], [-0.009, 2.703, 16.321], [-2.412, 1.392, 16.315], [-0.001, -0.002, 16.194], [-2.345, -1.357, 16.324], [-3.962, 1.372, 13.948], [-1.585, 2.745, 13.948], [-3.962, -1.372, 13.948], [-1.585, 0.0, 13.948], [-3.17, 2.745, 11.664], [-0.792, 4.117, 11.664], [-3.17, 0.0, 11.664], [-0.792, 1.372, 11.664], [-2.377, -1.372, 9.378], [0.0, 0.0, 9.378], [-2.377, 1.372, 9.378], [0.0, 2.745, 9.378], [-1.585, 0.0, 7.058], [-3.962, -1.372, 7.058], [-1.585, 2.745, 7.058], [-3.962, 1.372, 7.058]]}}], "notes_on_the_results": {"notes": ["some of the sheet's atoms lie about a bond's length from the contact's, so mixed states may lie in its gap"]}, "run_times": ["starting structure from the learned potential PET-MAD, 2 runs (25 to 29 atoms): 18 to 20 s each on 16 vCPUs (Intel Xeon).", "r²SCAN+rVV10 relaxation in our DFT code, 2 runs (25 to 29 atoms): 102 to 103 s each on 16 vCPUs (AMD EPYC).", "r²SCAN+rVV10 single point in our DFT code, 2 runs (25 to 29 atoms): 67 to 127 s each on 16 vCPUs (AMD EPYC, Intel Xeon).", "r²SCAN+rVV10 single points on the whole and its two parts in our DFT code, 2 runs (25 to 29 atoms): 64 to 107 s each on 16 vCPUs (AMD EPYC, Intel Xeon)."]}